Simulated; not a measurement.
{"formula": "Nd6N3S4Br", "space_group": "Pnma", "property": "effective masses", "method": {"name": "r²SCAN without spin–orbit coupling or phonons, as the bare bands' conductivity masses, averaged over each edge's carriers at 300 K", "program": "Our DFT code and BoltzTraP2 26.3.1", "known_error": "We have no test with 4f electrons in the core, and in our tests against HSE06 with spin–orbit coupling, r²SCAN's mean masses were 8% off for the electrons of 12 semiconductors and 13% off for the holes of nine, which were mostly too light."}, "notes": ["A carrier's mass is the harmonic mean over directions.", "The distance to the next band is the least at one k-point, among the states within 0.1 eV of the edge.", "Real 4f levels, which are left out, can lie within the gap, and then take the place of a band edge.", "Spin–orbit coupling splits a degenerate valence top, and can make the holes' density-of-states mass lighter.", "Values are capped at 50 mₑ. A heavier mass is only rough, and the interpolation's noise can make it far too light.", "Coordinates of k are in the reciprocal axes of the conventional cell.", "The remaining notes are on the crystal's structure and ground state.", "Nd is calculated as trivalent, with its 4f electrons held in the core, so their moment and levels are left out. Its PAW file is pslibrary's, regenerated with an added f projector that was set by agreement with VASP.", "The gap in r²SCAN is typically 20 to 30% too narrow, by our tests."], "structure": {"cell": {"a": 11.513, "b": 4.023, "c": 27.334}, "sites": [["Nd", "4c", 0.0578, 0.25, 0.0781], ["Nd", "4c", 0.0616, 0.25, 0.8073], ["Nd", "4c", 0.0991, 0.25, 0.5354], ["Nd", "4c", 0.1247, 0.25, 0.2833], ["Nd", "4c", 0.2562, 0.25, 0.6709], ["Nd", "4c", 0.2519, 0.25, 0.9359], ["N", "4c", 0.3872, 0.25, 0.7377], ["N", "4c", 0.4015, 0.25, 0.986], ["N", "4c", 0.4389, 0.25, 0.6253], ["S", "4c", 0.2929, 0.25, 0.102], ["S", "4c", 0.3089, 0.25, 0.362], ["S", "4c", 0.3573, 0.25, 0.4941], ["S", "4c", 0.3641, 0.25, 0.2353], ["Br", "4c", 0.4614, 0.25, 0.8627]], "relaxed_in": "r²SCAN", "starting_structure": "a measured one from the Crystallography Open Database"}, "values": {"electron_mass_mₑ": 2.0, "electron_masses_by_direction_mₑ": {"along a": 1.4, "along b": 1.4, "along c": 15}, "electron_density_of_states_mass_mₑ": 2.6, "effective_density_of_conduction_states_at_300_K_per_cm3": 1.1e+20, "conduction_bottom_at": "Γ", "distance_to_the_next_conduction_band_eV": 0.0, "hole_mass_mₑ": 1.9, "hole_masses_by_direction_mₑ": {"along b": 0.73, "along a": 5.8, "along c": "over 50"}, "hole_density_of_states_mass_mₑ": 3.8, "effective_density_of_valence_states_at_300_K_per_cm3": 1.9e+20, "valence_top_at": "zone-boundary point k = (0, 0.5, 0.5)", "distance_to_the_next_valence_band_eV": 0.0}, "ground_state": {"method": "r²SCAN", "program": "our DFT code", "energy_above_hull_meV_per_atom": 0, "magnetic_order_without_4f_moments": "none"}, "notes_on_the_results": {"notes": ["Two bands meet at the conduction bottom, to within 5 meV.", "Holes, whose edge lies at the zone-boundary point k = (0, 0.5, 0.5): 0.73 mₑ along b, 5.84 along a and 370 along c, with a harmonic mean of 1.94. Their density-of-states mass, with all bands and valleys, is 3.82 mₑ. Two bands meet at the edge, to within 5 meV."]}, "run_times": {"this_property": ["Our DFT code, r²SCAN single point with band energies, 7 runs (56 atoms, 10 k-points): from 13 s (bands at 1 k-point) to 8.7 min (bands at 320 k-points) on 16 vCPUs, summing to 19 min.", "BoltzTraP2, band interpolation and Boltzmann transport (56 atoms, 12 bands, 320 irreducible k-points): 5 s on 4 vCPUs (AMD EPYC).", "Together these used 5.2 vCPU-hours."]}}